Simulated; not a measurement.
{"formula": "Rb2Sc2ZrTe6", "space_group": "C2/m", "property": "electric field gradients and quadrupole couplings", "method": {"name": "r²SCAN+rVV10", "program": "dft", "known_error": "In our tests on 74 crystals, 83 quadrupole couplings of various elements lay typically 10% from the measured ones, and within 25% four times in five, though small ones can be far off."}, "notes": ["The gradients are for atoms at rest. Vzz is the tensor's principal value of largest size. A coupling is the size of eQVzz/h, for the isotope's tabulated quadrupole moment Q (Stone, IAEA, INDC(NDS)-0833, 2021). A site's number counts its element's sites in the structure's order.", "Spin–orbit coupling is left out, which can move the gradients at and beside Te. In our tests it moved some heavy elements' by next to nothing, and Bi's in Bi₂Se₃ by over half.", "The remaining notes are on the crystal's structure and ground state.", "Without spin–orbit coupling, a narrow gap in r²SCAN+rVV10 of a compound of Sb, Te, Hg or Tl can be too wide as well as too narrow.", "With spin–orbit coupling a gap in r²SCAN+rVV10 is usually too narrow, so it needn't be nearer the real one than the gap without."], "values": {"sites": {"Rb": {"Vzz_1e21_V_per_m2": -3.98, "asymmetry": 0.01, "isotope": "87Rb", "quadrupole_coupling_size_MHz": 12.9, "highest_NQR_line_MHz": 6.43}, "Sc": {"Vzz_1e21_V_per_m2": -0.74, "asymmetry": 0.1, "Vzz_axis": "at 53° to its shortest bond (to Te)", "isotope": "45Sc", "quadrupole_coupling_size_MHz": 3.94, "highest_NQR_line_MHz": 0.844}, "Zr": {"Vzz_1e21_V_per_m2": -1.4, "asymmetry": 0.31, "isotope": "91Zr", "quadrupole_coupling_size_MHz": 5.97, "highest_NQR_line_MHz": 1.76}, "Te1": {"Vzz_1e21_V_per_m2": -3.05, "asymmetry": 0.75}, "Te2": {"Vzz_1e21_V_per_m2": -2.24, "asymmetry": 0.4}}}, "structure": {"cell": {"a": 7.237, "b": 12.542, "c": 8.975, "beta": 105.73}, "sites": [["Rb", "4g", 0, 0.1665, 0], ["Sc", "4h", 0, 0.3319, 0.5], ["Zr", "2c", 0, 0, 0.5], ["Te", "4i", 0.2705, 0, 0.3084], ["Te", "8j", 0.2326, 0.1642, 0.6929]], "relaxed_in": "r²SCAN+rVV10", "starting_structure": "a calculated one from the Alexandria database"}, "ground_state": {"method": "r²SCAN+rVV10", "program": "dft", "energy_above_hull_meV_per_atom": 1, "magnetic_order": "none"}, "run_times": {"this_property": ["r²SCAN+rVV10 single point with electric field gradients (11 atoms, 100 k-points): 12 s on 16 vCPUs (AMD EPYC)."]}}